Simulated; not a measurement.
{"formula": "C3H4N4", "space_group": "P-1", "property": "relaxed structure and formation energy", "method": {"name": "r²SCAN+rVV10", "program": "dft", "known_error": "On molecular and organic crystals with hydrogen in our tests, none with a Hubbard U, it put 14 formation energies 0.1 eV per atom below their measured enthalpies, and made volumes 5% too small, on average. Its competing phases and elements may have used any of our builds. Put on one zero, their energies agreed within 0.13 meV per atom in nine of ten, but about one magnetic run in fifty ended in another state."}, "notes": ["The hull is built from a list of measured and predicted phases of these elements, in the same method. Most of those were relaxed by a learned potential and then loosely by DFT, which in a few left the potential's cell as it was.", "The formation energy leaves out zero-point energy, which matters with so much hydrogen, and in our tests those of compounds rich in N–H bonds lay 0.06 to 0.19 eV per atom below their measured enthalpies.", "The cohesive energy is relative to free atoms, and not to free molecules.", "An organic compound can lie far above the hull and still keep, since its bonds change only over high barriers.", "A label such as C1 counts that element's sites, in the structure's order.", "The formation energy is relative to graphite, H₂ molecules and N₂ molecules.", "Another structure of this formula may hold other molecules, as an isomer does, and then isn't a form of the same compound.", "In a crystal of molecules, the gap in r²SCAN+rVV10 was typically 35 to 45% narrower than by G₀W₀ in our tests."], "values": {"formation_energy_eV_per_atom": 0.036, "energy_above_hull_meV_per_atom": 246, "cohesive_energy_eV_per_atom": 4.66, "band_gap_eV": 2.37, "gap_is_direct": false, "least_direct_gap_eV": 2.46, "density_g_per_cm3": 1.6, "volume_Å3_per_atom": 9.04, "magnetic_order": "none", "dimensions_of_bonding": 0, "is_polar": false, "nearest_neighbours_Å": {"H–N": 1.02, "C–H": 1.08, "C–N": 1.32, "N–N": 1.32}, "neighbours": {"C1": "3 N (1 at 1.33 and 2 at 1.36 Å)", "C2 and C3": "1 H at 1.08 to 1.09 Å, 1 N at 1.32 Å and 1 C at 1.40 Å (N–C–C 120 to 122°)", "H1 and H3": "1 N at 1.02 to 1.03 Å, facing 1 N at 1.91 to 1.97 Å (N–H···N 176 to 179°)", "H2 and H4": "1 C at 1.08 to 1.09 Å", "N1 and N3": "1 N at 1.32 Å and 1 C at 1.32 to 1.36 Å (N–N–C 118 to 120°)", "N2": "2 C at 1.32 and 1.36 Å (115° apart)", "N4": "2 H at 1.02 and 1.03 Å (121° apart) and 1 C at 1.33 Å"}, "lowest_mixture_of_other_formulas": [{"formula": "C3H6N6", "space_group": "P2_1/c", "share_of_atoms": 0.909, "formation_energy_eV_per_atom": -0.23}, {"formula": "C", "share_of_atoms": 0.091}], "energy_above_that_mixture_meV_per_atom": 246}, "measured": ["Measured at 295 K: a = 5.225 Å, b = 6.166 Å, c = 7.079 Å, α = 84.03°, β = 76.88° and γ = 77.81° (Perpétuo and Janczak, Acta Crystallographica C, 2002; COD 2012828). The relaxed volume is 8.2% smaller. In the measured cell, the relaxed fractional coordinates put every atom but H within 0.06 Å of its measured place, and every H within 0.22 Å. A measured place of H is often rough, above all where it was found with X-rays, which hardly see H and put it too near the atom that it is bonded to.", "Measured: volume 9.85 Å³/atom (295 K, diffraction)."], "structure": {"cell": {"a": 5.042, "b": 6.057, "c": 6.766, "alpha": 85.29, "beta": 79.27, "gamma": 78.75}, "sites": [["C", "2i", 0.1083, 0.4871, 0.2024], ["C", "2i", 0.1925, 0.1226, 0.6876], ["C", "2i", 0.2929, 0.3228, 0.6353], ["H", "2i", 0.1941, 0.1479, 0.1654], ["H", "2i", 0.3088, 0.9577, 0.6475], ["H", "2i", 0.4522, 0.3021, 0.0473], ["H", "2i", 0.4967, 0.3212, 0.5471], ["N", "2i", 0.0583, 0.8721, 0.2083], ["N", "2i", 0.1441, 0.52, 0.687], ["N", "2i", 0.2115, 0.6792, 0.1495], ["N", "2i", 0.2704, 0.2948, 0.1427]], "relaxed_in": "r²SCAN+rVV10", "before_relaxation": {"source": "a measured one from the Crystallography Open Database", "space_group": "P-1", "cell": {"a": 5.225, "b": 6.166, "c": 7.079, "alpha": 84.03, "beta": 76.88, "gamma": 77.81}, "sites": [["C", "2i", 0.1087, 0.4881, 0.2035], ["C", "2i", 0.1826, 0.1279, 0.6874], ["C", "2i", 0.2827, 0.3229, 0.6364], ["H", "2i", 0.204, 0.173, 0.161], ["H", "2i", 0.296, 0.974, 0.642], ["H", "2i", 0.411, 0.306, 0.064], ["H", "2i", 0.464, 0.318, 0.557], ["N", "2i", 0.0622, 0.8684, 0.2104], ["N", "2i", 0.139, 0.5171, 0.6885], ["N", "2i", 0.2138, 0.6743, 0.1516], ["N", "2i", 0.2662, 0.2979, 0.1437]]}}, "notes_on_the_results": {"notes": ["DFT reaches this structure both by itself and after a learned potential has taken the relaxation's first steps. No distortion of lower symmetry was looked for, except any that an order of spins or orbitals brings, so the crystal may be unstable against one.", "Its volume ends 8% smaller than in the measured structure from which it began. The calculation leaves out thermal and zero-point expansion.", "The strongest bonds, judged by their lengths, form separate C₃H₄N₄ groups, and the shortest contact between those is H–N at 1.91 Å. Between atoms other than H it is N–N at 2.93 Å.", "Another structure of this formula, a measured one (COD 1100686) in space group P2_1/c, is level with the crystal, and has nearly the same volume.", "No moments survive from a start with parallel spins.", "The band gap is indirect, from the zone-boundary point k = (0.5, 0.5, 0.5) to the zone-boundary point k = (0.5, 0.5, 0). The least direct gap lies at a point near k = (0.45, 0.52, 0.3). Here k is in the reciprocal axes of the conventional cell."]}, "run_times": {"relaxation_and_ground_state": ["The learned potential PET-MAD, first guess at the structure, which DFT may not use (22 atoms): 16 s on 4 vCPUs (Intel Xeon).", "r²SCAN+rVV10 single point, 2 runs (22 atoms, 48 k-points, spin-polarised): 8 s each on 16 vCPUs (AMD EPYC).", "r²SCAN+rVV10 relaxation, 5 runs (22 atoms): from 7 s (60 k-points, 2 steps) to 22 s (48 k-points, 14 steps) on 16 vCPUs (AMD EPYC), summing to 64 s.", "r²SCAN+rVV10 single point with band energies, 3 runs (22 atoms, 60 k-points): from 4 s (bands at 61 k-points) to 9 s (bands at 179 k-points) on 16 vCPUs (AMD EPYC), summing to 20 s.", "Together these used 28 vCPU-minutes."]}}